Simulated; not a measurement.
{"series": "added F (3/4 for each (1×1) cell), on bare bcc (110) faces of the class: metal", "what_changes": "the material, and with it the slab's cell and thickness", "about": "These values are gathered from the members' own records, and the series may have further members that aren't given here. A pair of members is compared in the methods that have both. The methods disagree on it if two put it in opposite orders, each by more than any stated margin, and it's otherwise too close to tell if one is within that margin. Signs are counted likewise. A percentage is null where the mean size is within the margin. Agreement between methods doesn't show that they're right.", "quantities": [{"quantity": "the mean energy of 1/2 F₂(g) → F(surface), in eV", "methods_and_checks": ["r²SCAN+rVV10, on the lowest structures that a search on learned potentials and DFT's relaxations found. A mean or a change counts from the starting surface. RPBE and rev-vdW-DF2 are single points on the r²SCAN+rVV10 structures and lattice, and of those only rev-vdW-DF2 has dispersion. The cell keeps the untreated lattice, so a modified layer can be strained. Energies have no zero-point, thermal or spin–orbit terms, and none is a barrier. Against measurements, r²SCAN+rVV10 overbound atoms on metals by a mean 12% of their bonds (28% for halogens), where RPBE erred by 5%, and its shifts of levels were off by 38%. Both missed our marks."], "members": [{"member": "bare Mo(110), at 10.7 per nm²", "note": "The added atoms lie on the surface, and break none of its back bonds.", "r²SCAN+rVV10": -4.31, "RPBE": -3.64, "rev-vdW-DF2": -4.02}, {"member": "bare Nb(110), at 9.8 per nm²", "note": "The added atoms lie on the surface, and break none of its back bonds.", "r²SCAN+rVV10": -5.14, "RPBE": -4.37, "rev-vdW-DF2": -4.76}, {"member": "bare W(110), at 10.6 per nm²", "note": "The added atoms lie on the surface, and break none of its back bonds.", "r²SCAN+rVV10": -4.2, "RPBE": -3.53, "rev-vdW-DF2": -3.93}], "agreement": {"margin": 0.03, "all methods": {"on_each_member's_sign": {"agree": 3, "disagree": 0}, "on_each_pair's_order": {"agree": 3, "disagree": 0}}, "RPBE against r²SCAN+rVV10": {"on_each_member's_sign": {"agree": 3, "disagree": 0}, "on_each_pair's_order": {"agree": 3, "disagree": 0}, "mean_difference": 0.703, "mean_absolute_difference_as_percent_of_the_mean_size": 15.5, "mean_absolute_difference_in_changes_between_members_as_percent_of_their_mean_size": 10.6}, "rev-vdW-DF2 against r²SCAN+rVV10": {"on_each_member's_sign": {"agree": 3, "disagree": 0}, "on_each_pair's_order": {"agree": 3, "disagree": 0}, "mean_difference": 0.313, "mean_absolute_difference_as_percent_of_the_mean_size": 6.9, "mean_absolute_difference_in_changes_between_members_as_percent_of_their_mean_size": 11.7}}}, {"quantity": "the change of the work function, in eV", "methods_and_checks": ["r²SCAN+rVV10, on the lowest structures that a search on learned potentials and DFT's relaxations found. A mean or a change counts from the starting surface. RPBE and rev-vdW-DF2 are single points on the r²SCAN+rVV10 structures and lattice, and of those only rev-vdW-DF2 has dispersion. The cell keeps the untreated lattice, so a modified layer can be strained. Energies have no zero-point, thermal or spin–orbit terms, and none is a barrier. Against measurements, r²SCAN+rVV10 overbound atoms on metals by a mean 12% of their bonds (28% for halogens), where RPBE erred by 5%, and its shifts of levels were off by 38%. Both missed our marks."], "members": [{"member": "bare Mo(110), at 10.7 per nm²", "r²SCAN+rVV10": 1.27, "RPBE": 1.24, "rev-vdW-DF2": 1.23}, {"member": "bare Nb(110), at 9.8 per nm²", "r²SCAN+rVV10": -0.04, "RPBE": 0.02, "rev-vdW-DF2": 0.09}, {"member": "bare W(110), at 10.6 per nm²", "r²SCAN+rVV10": 0.69, "RPBE": 0.65, "rev-vdW-DF2": 0.7}], "agreement": {"margin": 0.03, "all methods": {"on_each_member's_sign": {"agree": 2, "disagree": 1}, "on_each_pair's_order": {"agree": 3, "disagree": 0}}, "RPBE against r²SCAN+rVV10": {"on_each_member's_sign": {"agree": 2, "disagree": 0, "too_close_to_tell": 1}, "on_each_pair's_order": {"agree": 3, "disagree": 0}, "mean_difference": -0.00333, "mean_absolute_difference_as_percent_of_the_mean_size": 6.5, "mean_absolute_difference_in_changes_between_members_as_percent_of_their_mean_size": 7.6}, "rev-vdW-DF2 against r²SCAN+rVV10": {"on_each_member's_sign": {"agree": 2, "disagree": 1}, "on_each_pair's_order": {"agree": 3, "disagree": 0}, "mean_difference": 0.0333, "mean_absolute_difference_as_percent_of_the_mean_size": 9.0, "mean_absolute_difference_in_changes_between_members_as_percent_of_their_mean_size": 13.0}}}]}